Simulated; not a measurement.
{"formula": "Bi2MgO6", "space_group": "P4_2/mnm", "property": "quasiparticle band gap", "method": {"name": "G₀W₀ from HSE06, without phonons or spin–orbit coupling, but for the values that name the coupling", "program": "dft", "known_error": "In our tests on nine simple compounds of Tl, Pb or Bi, G₀W₀ from r²SCAN was 0.3 eV too wide on average with spin–orbit coupling, and a start from HSE06 adds about 0.25 eV."}, "notes": ["For the gap with spin–orbit coupling, each band edge is moved as the coupling moves it in r²SCAN.", "The DFT code gives the quasiparticle levels, and our own scripts extrapolate them in plane waves and k-points and interpolate them onto a denser mesh of k-points.", "The remaining notes are on the crystal's structure and ground state.", "The ground state's two gaps alone don't show whether spin–orbit coupling has inverted the bands."], "values": {"band_gap_eV": 1.59, "gap_type": "direct", "valence_top_at": "Γ", "conduction_bottom_at": "Γ", "least_direct_gap_eV": 1.59, "numerical_error_eV": 0.06, "quasiparticle_weight_at_valence_top": 0.74, "quasiparticle_weight_at_conduction_bottom": 0.8, "gap_between_the_same_states_in_HSE06_eV": 1.04, "gap_between_the_same_states_with_bare_exchange_eV": 8.2, "band_gap_with_spin_orbit_eV": 1.63, "least_direct_gap_with_spin_orbit_eV": 1.63}, "measured": ["Measured: band gap 1.66 eV (trirutile, powder, UV-Vis diffuse reflectance).", "Measured: band gap 1.8 eV (powder, optical band gap).", "Measured: band gap 1.8 eV (approximate, n-type conducting).", "Measured: optical gap 1.8 eV (diffuse reflectance)."], "structure": {"cell": {"a": 4.843, "c": 9.762}, "sites": [["Bi", "4e", 0, 0, 0.333], ["Mg", "2a", 0, 0, 0], ["O", "4f", 0.3035, 0.3035, 0], ["O", "8j", 0.3075, 0.3075, 0.3344]], "relaxed_in": "r²SCAN", "starting_structure": "a calculated one from the Materials Project"}, "ground_state": {"method": "r²SCAN", "program": "dft", "energy_above_hull_meV_per_atom": 14, "band_gap_eV": 0.1, "band_gap_with_spin_orbit_eV": 0.14, "magnetic_order": "none"}, "notes_on_the_results": {"notes": ["On 75 k-points, with the screening and the empty bands cut off at 100 eV, G₀W₀'s gap is an unconverged 1.37 eV. Extrapolating the mesh, from 32 and 75 points, changes that by 0.00 eV. Extrapolating the basis, by runs with harder PAW files and cutoffs of up to 260 eV on a coarser mesh, and by a remainder that is fitted to higher cutoffs in small cells, changes it by +0.22 eV. The numerical error is about ±0.06 eV, mostly from the basis.", "With the coupling, r²SCAN's least direct gap is 0.14 eV. Its bands are taken not to be inverted, since the states on the gap's two sides don't exchange their weights on the elements."]}, "run_times": {"this_property": ["G₀W₀@HSE06 quasiparticle energies with their ground state, 4 runs (18 atoms): from 28 s (4 k-points, 651 bands, 105 eV screening cutoff) to 75 s (4 k-points, 2,271 bands, 260 eV screening cutoff) on 16 vCPUs (AMD EPYC), summing to 3.0 min.", "G₀W₀@HSE06 quasiparticle energies with their ground state (18 atoms, 75 k-points, 596 bands, 100 eV screening cutoff): 46 s on 60 vCPUs (AMD EPYC).", "G₀W₀@HSE06 quasiparticle energies with their ground state (18 atoms, 4 k-points, 596 bands, 100 eV screening cutoff): 24 s on 4 vCPUs (AMD EPYC).", "r²SCAN single point with band energies, 2 runs (18 atoms): 8 s (64 k-points, bands at 7 k-points) and 10 s (100 k-points, bands at 15 k-points) on 4 vCPUs (AMD EPYC).", "r²SCAN+SOC single point with band energies, 2 runs (18 atoms, 64 k-points): 13 s (bands at 7 k-points) and 15 s (with a search for the band edges over many further k-points) on 16 vCPUs (AMD EPYC).", "Together these used 1.7 vCPU-hours."]}}